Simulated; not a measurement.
{"formula": "Rb4Fe2O5", "space_group": "C2/c", "property": "surface energy and band edges", "of": {"face": "(1 0 -1)", "termination": "Rb, with half a plane of O at 0.21 Å and Rb2Fe2O3 at 1.61 Å beneath it as cut"}, "method": {"name": "r²SCAN+U (U = 2.5 eV on Fe) on a slab, with HSE06 for the band edges that are marked so", "program": "dft", "known_error": "Magnets with a gap are untested, and on ten faces of other crystals ionisation energies were on average 0.8 eV too low in r²SCAN and 0.4 eV off in HSE06, and up to 1.7 and 1.1 too low. No slab in those tests had a U."}, "notes": ["The slab was started in the crystal's magnetic order, and no other was tried at the face.", "The band edges are the crystal's own, and leave out the face's states in the gap.", "The moments are sizes, for each element's outermost atoms, however deep those lie. Each is within a sphere whose radius is about 0.4 of its atom's shortest bond, so a change in that bond at the face changes the value by that alone.", "The cut isn't flat, but goes round some atoms.", "The cut breaks 15.5 Rb–O (2.73 to 3.49 Å) bonds per nm², for the two new faces together.", "With a U, the d or f electrons at a face may have several states, and no other was sought.", "The slab is bare and stoichiometric. A learned potential (PET-OMat) chose its cut and starting positions, from which r²SCAN+U relaxed it, with its middle held. A reconstruction may have been missed.", "The remaining notes are on the crystal's structure and ground state.", "In our tests on oxides, the gap in r²SCAN with a U missed measured ones by 0.5 eV on average, and was about as often too wide as too narrow.", "r²SCAN+U can choose the wrong magnetic order, or give one to a crystal that really has none."], "caution": "Some of these results are doubtful; see the notes after them.", "structure": {"cell": {"a": 7.122, "b": 17.53, "c": 7.255, "beta": 104.42}, "sites": [["Rb", "4e", 0, 0.0216, 0.25], ["Rb", "4e", 0, 0.4632, 0.25], ["Rb", "8f", 0.1466, 0.3211, 0.6133], ["Fe", "8f", 0.1494, 0.1549, 0.9032], ["O", "4c", 0.25, 0.25, 0], ["O", "8f", 0.1284, 0.1481, 0.6324], ["O", "8f", 0.2172, 0.4228, 0.9578]], "relaxed_in": "r²SCAN+U (U = 2.5 eV on Fe)", "starting_structure": "a calculated one from the Materials Project", "slab": {"atoms": 132, "thickness_A": 17.0, "surface_cell": {"a": 8.81, "b": 17.53, "gamma": 90.0}}}, "values": {"surface_energy_J_per_m2": 0.32, "ionisation_energy_eV": 3.36, "electron_affinity_eV": 0.46, "ionisation_energy_hse06_eV": 4.04, "electron_affinity_hse06_eV": 0.2, "gap_at_face_eV": 2.05, "filled_surface_states_above_valence_top_eV": 0.48, "empty_surface_states_below_conduction_bottom_eV": 0.37, "tensile_surface_stress_averaged_over_directions_N_per_m": 0.3, "outer_atoms_move_out_from_slab_middle_A": {"Rb": 0.07}, "moment_within_spheres_of_topmost_atoms_μB": {"Fe": 3.61}, "their_moment_within_spheres_in_the_crystal_μB": {"Fe": 3.6}}, "ground_state": {"method": "r²SCAN+U", "program": "dft", "energy_above_hull_meV_per_atom": 0, "magnetic_order": "antiferromagnetic"}, "notes_on_the_results": {"notes": ["The lowest of the face's empty states lies only 0.83 eV under the vacuum level, and so may reach well outside the face.", "The remaining notes are on the crystal's structure and ground state.", "Learned potentials relaxed some other structures of this formula and put them higher, and DFT didn't calculate them, so one may still be lower."]}, "run_times": {"this_property": ["The learned potential PET-OMat, first guess at the structure, which DFT may not use (22 atoms): 9 s on 4 vCPUs (AMD EPYC).", "The learned potential PET-OMat, screening and relaxations of candidate slabs, 4 runs: from 93 s (at most 96 atoms, 1 face) to 13 min (at most 96 atoms, 14 faces) on 16 vCPUs (AMD EPYC), summing to 18 min.", "r²SCAN+U relaxation in a fixed cell, 6 runs (spin-polarised, cell with vacuum): from 48 s (44 atoms, 9 k-points, 5 steps) to 2.6 min (132 atoms, 2 k-points, 6 steps) on 16 vCPUs (AMD EPYC), summing to 9.3 min.", "r²SCAN+U single point, 12 runs (spin-polarised): from 14 s (22 atoms, 3×3×3 k-mesh) to 3.0 min (132 atoms, 6 k-points, cell with vacuum) on 16 vCPUs (AMD EPYC), summing to 12 min.", "r²SCAN+U single point with band energies, 3 runs (spin-polarised, cell with vacuum): from 2.6 min (66 atoms, 9 k-points, bands at 20 k-points) to 12 min (132 atoms, 6 k-points, bands at 14 k-points) on 16 vCPUs (AMD EPYC), summing to 18 min.", "r²SCAN+U single point with band energies (22 atoms, 20 k-points, bands at 1 k-point, spin-polarised): 31 s on 4 vCPUs (AMD EPYC).", "HSE06 single point with band energies (22 atoms, 20 k-points, bands at 1 k-point, spin-polarised): 62 s on 16 vCPUs (AMD EPYC).", "HSE06 single point, 3 runs (spin-polarised, cell with vacuum): from 1.7 min (44 atoms, 4 k-points) to 5.8 min (88 atoms, 2 k-points) on 16 vCPUs (AMD EPYC), summing to 9.7 min.", "Together these used 18 vCPU-hours.", "These runs were for 3 cuts of its faces together."]}}